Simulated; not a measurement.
{"formula": "CsBr3", "space_group": "Pnma", "property": "infrared spectrum", "method": {"name": "r²SCAN+rVV10, from the harmonic vibrations at Γ and the Born charges, with the response to a field in r²SCAN", "program": "dft", "known_error": "In our tests of r²SCAN on 200 measured infrared and Raman lines of 41 crystals, half of the frequencies were within 1.6% and nine in ten within 7%, soft ones worst, but no intensity was compared with a measurement."}, "notes": ["By symmetry, the optical modes are 8Ag + 4B1g + 8B2g + 4B3g, seen in Raman spectra alone; 7B1u + 3B2u + 7B3u, seen in infrared spectra alone; and 4Au, seen in neither.", "Only a few kinds of bond are examined in naming a mode's motion, so it may also stretch others.", "The lines are at their harmonic, transverse frequencies. Stability away from Γ wasn't calculated. Intensities are areas, averaged over directions and for a mole of the formula as it's written. A relative one has the largest as 100, and is null where symmetry forbids the line. Brackets give the direction of the field that is absorbed. Only the main shares of the kinetic energy are given.", "The remaining notes are on the crystal's structure and ground state.", "The gap of a halide in r²SCAN+rVV10 is typically 25 to 35% too narrow, by our tests."], "caution": "Some of these results are doubtful; see the notes after them.", "values": {"infrared_active_lines": 17, "strongest_line_cm-1": 210, "its_intensity_km_per_mol": 90.1, "total_intensity_km_per_mol": 314, "highest_polar_longitudinal_frequency_cm-1": 230, "lines": [{"frequency_cm-1": 19, "symmetry": "Au", "relative_intensity": null, "raman_active": false, "kinetic_energy": "Cs 51%, Br 49%"}, {"frequency_cm-1": 27, "symmetry": "B3g", "relative_intensity": null, "raman_active": true, "kinetic_energy": "Cs 52%, Br 48%"}, {"frequency_cm-1": 27, "symmetry": "B1g", "relative_intensity": null, "raman_active": true, "kinetic_energy": "Cs 51%, Br 49%"}, {"frequency_cm-1": 31, "symmetry": "B1u (∥ c)", "relative_intensity": 0, "raman_active": false, "kinetic_energy": "Br 61%, Cs 39%", "motion": "shifts Br₃ groups"}, {"frequency_cm-1": 32, "symmetry": "B2g", "relative_intensity": null, "raman_active": true, "kinetic_energy": "Br 96%", "motion": "shifts Br₃ groups"}, {"frequency_cm-1": 37, "symmetry": "Ag", "relative_intensity": null, "raman_active": true, "kinetic_energy": "Cs 52%, Br 48%"}, {"frequency_cm-1": 37, "symmetry": "Ag", "relative_intensity": null, "raman_active": true, "kinetic_energy": "Br 58%, Cs 42%", "motion": "shifts Br₃ groups"}, {"frequency_cm-1": 39, "symmetry": "B2g", "relative_intensity": null, "raman_active": true, "kinetic_energy": "Cs 56%, Br 44%"}, {"frequency_cm-1": 41, "symmetry": "B1g", "relative_intensity": null, "raman_active": true, "kinetic_energy": "Br 99%", "motion": "turns Br₃ groups"}, {"frequency_cm-1": 42, "symmetry": "Au", "relative_intensity": null, "raman_active": false, "kinetic_energy": "Br 99%"}, {"frequency_cm-1": 42, "symmetry": "B3g", "relative_intensity": null, "raman_active": true, "kinetic_energy": "Br 100%"}, {"frequency_cm-1": 45, "symmetry": "B3u (∥ a)", "relative_intensity": 0, "raman_active": false, "kinetic_energy": "Br 76%, Cs 24%", "motion": "shifts Br₃ groups"}, {"frequency_cm-1": 45, "symmetry": "Ag", "relative_intensity": null, "raman_active": true, "kinetic_energy": "Br 62%, Cs 38%"}, {"frequency_cm-1": 48, "symmetry": "B2u (∥ b)", "relative_intensity": 5, "raman_active": false, "kinetic_energy": "Br 80%, Cs 20%", "motion": "turns Br₃ groups"}, {"frequency_cm-1": 52, "symmetry": "B3u (∥ a)", "relative_intensity": 17, "raman_active": false, "kinetic_energy": "Cs 74%, Br 26%"}, {"frequency_cm-1": 58, "symmetry": "B1u (∥ c)", "relative_intensity": 5, "raman_active": false, "kinetic_energy": "Cs 77%, Br 23%"}, {"frequency_cm-1": 60, "symmetry": "B2g", "relative_intensity": null, "raman_active": true, "kinetic_energy": "Cs 87%"}, {"frequency_cm-1": 64, "symmetry": "Ag", "relative_intensity": null, "raman_active": true, "kinetic_energy": "Br 72%, Cs 28%"}, {"frequency_cm-1": 65, "symmetry": "B3u (∥ a)", "relative_intensity": 17, "raman_active": false, "kinetic_energy": "Br 65%, Cs 35%"}, {"frequency_cm-1": 65, "symmetry": "B1u (∥ c)", "relative_intensity": 12, "raman_active": false, "kinetic_energy": "Br 77%, Cs 23%"}, {"frequency_cm-1": 68, "symmetry": "B2g", "relative_intensity": null, "raman_active": true, "kinetic_energy": "Br 65%, Cs 35%"}, {"frequency_cm-1": 77, "symmetry": "B2g", "relative_intensity": null, "raman_active": true, "kinetic_energy": "Br 88%"}, {"frequency_cm-1": 78, "symmetry": "B1u (∥ c)", "relative_intensity": 4, "raman_active": false, "kinetic_energy": "Br 86%"}, {"frequency_cm-1": 81, "symmetry": "B3u (∥ a)", "relative_intensity": 0, "raman_active": false, "kinetic_energy": "Br 79%, Cs 21%", "motion": "turns Br₃ groups"}, {"frequency_cm-1": 81, "symmetry": "Ag", "relative_intensity": null, "raman_active": true, "kinetic_energy": "Br 75%, Cs 25%"}, {"frequency_cm-1": 84, "symmetry": "B2u (∥ b)", "relative_intensity": 20, "raman_active": false, "kinetic_energy": "Br 55%, Cs 45%"}, {"frequency_cm-1": 86, "symmetry": "Au", "relative_intensity": null, "raman_active": false, "kinetic_energy": "Br 53%, Cs 47%"}, {"frequency_cm-1": 87, "symmetry": "B3g", "relative_intensity": null, "raman_active": true, "kinetic_energy": "Br 53%, Cs 47%"}, {"frequency_cm-1": 87, "symmetry": "B1g", "relative_intensity": null, "raman_active": true, "kinetic_energy": "Br 52%, Cs 48%"}, {"frequency_cm-1": 103, "symmetry": "B3u (∥ a)", "relative_intensity": 5, "raman_active": false, "kinetic_energy": "Br 92%", "motion": "bends Br₃ groups"}, {"frequency_cm-1": 105, "symmetry": "Au", "relative_intensity": null, "raman_active": false, "kinetic_energy": "Br 100%", "motion": "bends Br₃ groups"}, {"frequency_cm-1": 107, "symmetry": "B2u (∥ b)", "relative_intensity": 0, "raman_active": false, "kinetic_energy": "Br 100%", "motion": "bends Br₃ groups"}, {"frequency_cm-1": 108, "symmetry": "Ag", "relative_intensity": null, "raman_active": true, "kinetic_energy": "Br 86%", "motion": "bends Br₃ groups"}, {"frequency_cm-1": 109, "symmetry": "B3g", "relative_intensity": null, "raman_active": true, "kinetic_energy": "Br 99%", "motion": "bends Br₃ groups"}, {"frequency_cm-1": 109, "symmetry": "B1g", "relative_intensity": null, "raman_active": true, "kinetic_energy": "Br 100%", "motion": "bends Br₃ groups"}, {"frequency_cm-1": 112, "symmetry": "B2g", "relative_intensity": null, "raman_active": true, "kinetic_energy": "Br 94%", "motion": "bends Br₃ groups"}, {"frequency_cm-1": 113, "symmetry": "B1u (∥ c)", "relative_intensity": 4, "raman_active": false, "kinetic_energy": "Br 90%", "motion": "bends Br₃ groups"}, {"frequency_cm-1": 143, "symmetry": "Ag", "relative_intensity": null, "raman_active": true, "kinetic_energy": "Br 100%", "motion": "stretches Br–Br"}, {"frequency_cm-1": 149, "symmetry": "B1u (∥ c)", "relative_intensity": 44, "raman_active": false, "kinetic_energy": "Br 100%", "motion": "stretches Br–Br"}, {"frequency_cm-1": 151, "symmetry": "B3u (∥ a)", "relative_intensity": 31, "raman_active": false, "kinetic_energy": "Br 100%", "motion": "stretches Br–Br"}, {"frequency_cm-1": 151, "symmetry": "B2g", "relative_intensity": null, "raman_active": true, "kinetic_energy": "Br 100%", "motion": "stretches Br–Br"}, {"frequency_cm-1": 194, "symmetry": "Ag", "relative_intensity": null, "raman_active": true, "kinetic_energy": "Br 100%", "motion": "stretches Br–Br antisymmetrically"}, {"frequency_cm-1": 203, "symmetry": "B1u (∥ c)", "relative_intensity": 84, "raman_active": false, "kinetic_energy": "Br 100%", "motion": "stretches Br–Br antisymmetrically"}, {"frequency_cm-1": 207, "symmetry": "B2g", "relative_intensity": null, "raman_active": true, "kinetic_energy": "Br 99%", "motion": "stretches Br–Br antisymmetrically"}, {"frequency_cm-1": 210, "symmetry": "B3u (∥ a)", "relative_intensity": 100, "raman_active": false, "kinetic_energy": "Br 99%", "motion": "stretches Br–Br antisymmetrically"}]}, "structure": {"cell": {"a": 9.818, "b": 6.451, "c": 9.57}, "sites": [["Cs", "4c", 0.1837, 0.25, 0.0406], ["Br", "4c", 0.1206, 0.25, 0.5604], ["Br", "4c", 0.3237, 0.25, 0.3778], ["Br", "4c", 0.4361, 0.25, 0.7593]], "relaxed_in": "r²SCAN+rVV10", "starting_structure": "a calculated one from the Materials Project"}, "ground_state": {"method": "r²SCAN+rVV10", "program": "dft", "energy_above_hull_meV_per_atom": 0, "magnetic_order": "none"}, "notes_on_the_results": {"notes": ["The second strongest line, at 203 cm⁻¹, is 84% as strong as the strongest, so a small error could make them change places.", "The Born charges, as means over directions and each element's atoms, are 1.34 for Cs and −0.45 for Br. A line's dipole needn't follow from the mean Born charges, since their principal values run from −2.40 to 3.42 for Br.", "The lowest vibration at Γ, at 19 cm⁻¹, is too near zero to tell whether the crystal would distort."]}, "run_times": {"this_property": ["r²SCAN+rVV10 finite-difference Γ-point phonons with their ground state (16 atoms, 24 k-points): 64 s on 16 vCPUs (AMD EPYC).", "r²SCAN DFPT permittivity and Born charges with their ground state (16 atoms, 24 k-points, further k-points of its own for the field's response): 17 s on 16 vCPUs (AMD EPYC).", "Together these used 22 vCPU-minutes."]}}